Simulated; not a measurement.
{"series": "Core levels after adsorption of the chlorosilanes on bare β-Si₃N₄(10-10)", "what_changes": "the number of Cl", "about": "These values are gathered from the members' own records, and the series may have further members that aren't given here. A pair of members is compared in the methods that have both. The methods disagree on it if two put it in opposite orders, each by more than any stated margin, and it's otherwise too close to tell if one is within that margin. Signs are counted likewise. A percentage is null where the mean size is within the margin. Agreement between methods doesn't show that they're right.", "quantities": [{"quantity": "Si 2p3/2 binding energy from the clean face's vacuum level, in eV", "methods_and_checks": ["Plane-wave PAW DFT in VASP 6.6.1, as the difference of total energies with and without a core hole, corrected on a surface for the hole's periodic images. Each functional takes the same structure, which r²SCAN+rVV10 in our DFT code relaxed, mostly from a learned potential's proposal. Each element's binding energies are tied to one measured line, so the functionals' agreement on their size shows little, and it's their changes between members that test them. The runs have a frozen core, and on our test molecules r²SCAN's 2p shifts of Al, Si, P and S were on average 6 to 7% larger than all-electron PySCF's, by up to 0.6 eV, and some metals' were off by as large a share or more. A small shift whose initial- and final-state parts nearly cancel can be off by a larger one. A member with unlike atoms of an element gives the sort that its note names. Unless the quantity names an element, that atom can be of another element from one member to the next, as the one that binds comes first. Outside metals each face has its own zero, its vacuum level, so a change of binding energy between faces includes that of their potentials, and spectra wouldn't show it as it stands. Members can differ in their site and coverage, and their own records have the known errors."], "members": [{"member": "SiH2Cl2", "note": "2p3/2 of Si in SiH2Cl2, bonded to 2 H and 2 Cl; its own record has a doubt; its sort is unchecked against measurements. Its energy was slow to settle, probably as electrons drifted into a level that the hole pulls down, so every functional's value may include some or all of that transfer. Its values, but for PBEsol's, are from a second start, which stops sooner, with less transfer of electrons, and where a transfer is real the first may be the better.", "HSE06": 109.06, "PBEsol": 108.75}, {"member": "SiCl4", "note": "2p3/2 of Si in SiCl4, bonded to 4 Cl; its own record has a doubt; its sort is unchecked against measurements. Its energy was slow to settle, probably as electrons drifted into a level that the hole pulls down, so every functional's value may include some or all of that transfer.", "HSE06": 110.34, "PBEsol": 109.88}]}, {"quantity": "shift of the named atom's line from the free molecule's, in eV", "methods_and_checks": ["Plane-wave PAW DFT in VASP 6.6.1, as the difference of total energies with and without a core hole, corrected on a surface for the hole's periodic images. Each functional takes the same structure, which r²SCAN+rVV10 in our DFT code relaxed, mostly from a learned potential's proposal. Each element's binding energies are tied to one measured line, so the functionals' agreement on their size shows little, and it's their changes between members that test them. The runs have a frozen core, and on our test molecules r²SCAN's 2p shifts of Al, Si, P and S were on average 6 to 7% larger than all-electron PySCF's, by up to 0.6 eV, and some metals' were off by as large a share or more. A small shift whose initial- and final-state parts nearly cancel can be off by a larger one. A member with unlike atoms of an element gives the sort that its note names. Unless the quantity names an element, that atom can be of another element from one member to the next, as the one that binds comes first. Outside metals each face has its own zero, its vacuum level, so a change of binding energy between faces includes that of their potentials, and spectra wouldn't show it as it stands. Members can differ in their site and coverage, and their own records have the known errors."], "members": [{"member": "SiH2Cl2", "note": "2p3/2 of Si in SiH2Cl2, bonded to 2 H and 2 Cl; counted from free SiH2Cl2's Si bonded to 2 H and 2 Cl; its own record has a doubt; its sort is unchecked against measurements. Its energy was slow to settle, probably as electrons drifted into a level that the hole pulls down, so every functional's value may include some or all of that transfer. Its values, but for PBEsol's, are from a second start, which stops sooner, with less transfer of electrons, and where a transfer is real the first may be the better.", "HSE06": 0.18, "PBEsol": 0.01}, {"member": "SiCl4", "note": "2p3/2 of Si in SiCl4, bonded to 4 Cl; counted from free SiCl4's Si bonded to 4 Cl; its own record has a doubt; its sort is unchecked against measurements. Its energy was slow to settle, probably as electrons drifted into a level that the hole pulls down, so every functional's value may include some or all of that transfer.", "HSE06": 0.06}]}, {"quantity": "Cl 2p3/2 binding energy from the clean face's vacuum level, in eV", "methods_and_checks": ["Plane-wave PAW DFT in VASP 6.6.1, as the difference of total energies with and without a core hole, corrected on a surface for the hole's periodic images. Each functional takes the same structure, which r²SCAN+rVV10 in our DFT code relaxed, mostly from a learned potential's proposal. Each element's binding energies are tied to one measured line, so the functionals' agreement on their size shows little, and it's their changes between members that test them. The runs have a frozen core, and on our test molecules r²SCAN's 2p shifts of Al, Si, P and S were on average 6 to 7% larger than all-electron PySCF's, by up to 0.6 eV, and some metals' were off by as large a share or more. A small shift whose initial- and final-state parts nearly cancel can be off by a larger one. A member with unlike atoms of an element gives the sort that its note names. Unless the quantity names an element, that atom can be of another element from one member to the next, as the one that binds comes first. Outside metals each face has its own zero, its vacuum level, so a change of binding energy between faces includes that of their potentials, and spectra wouldn't show it as it stands. Members can differ in their site and coverage, and their own records have the known errors."], "members": [{"member": "SiH2Cl2", "note": "2p3/2 of Cl in SiH2Cl2, bonded to Si, and to Si of the surface; its sort is unchecked against measurements", "r²SCAN": 207.33, "HSE06": 207.34, "PBEsol": 207.2}, {"member": "SiCl4", "note": "2p3/2 of Cl in SiCl4, bonded to Si, and to Si of the surface; its sort is unchecked against measurements", "r²SCAN": 207.33, "HSE06": 207.34, "PBEsol": 207.2}], "agreement": {"margin": 0.1, "all methods": {"on_each_member's_sign": {"agree": 2, "disagree": 0}, "on_each_pair's_order": {"agree": 0, "disagree": 0, "too_close_to_tell": 1}}, "HSE06 against r²SCAN": {"on_each_member's_sign": {"agree": 2, "disagree": 0}, "on_each_pair's_order": {"agree": 0, "disagree": 0, "too_close_to_tell": 1}, "mean_difference": 0.01, "mean_absolute_difference_as_percent_of_the_mean_size": 0.0, "mean_absolute_difference_in_changes_between_members_as_percent_of_their_mean_size": null}, "PBEsol against r²SCAN": {"on_each_member's_sign": {"agree": 2, "disagree": 0}, "on_each_pair's_order": {"agree": 0, "disagree": 0, "too_close_to_tell": 1}, "mean_difference": -0.13, "mean_absolute_difference_as_percent_of_the_mean_size": 0.1, "mean_absolute_difference_in_changes_between_members_as_percent_of_their_mean_size": null}}}, {"quantity": "shift from the substrate's own line, of a surface atom that the species has changed, in eV", "methods_and_checks": ["Plane-wave PAW DFT in VASP 6.6.1, as the difference of total energies with and without a core hole, corrected on a surface for the hole's periodic images. Each functional takes the same structure, which r²SCAN+rVV10 in our DFT code relaxed, mostly from a learned potential's proposal. Each element's binding energies are tied to one measured line, so the functionals' agreement on their size shows little, and it's their changes between members that test them. The runs have a frozen core, and on our test molecules r²SCAN's 2p shifts of Al, Si, P and S were on average 6 to 7% larger than all-electron PySCF's, by up to 0.6 eV, and some metals' were off by as large a share or more. A small shift whose initial- and final-state parts nearly cancel can be off by a larger one. A member with unlike atoms of an element gives the sort that its note names. Unless the quantity names an element, that atom can be of another element from one member to the next, as the one that binds comes first. Outside metals each face has its own zero, its vacuum level, so a change of binding energy between faces includes that of their potentials, and spectra wouldn't show it as it stands. Members can differ in their site and coverage, and their own records have the known errors."], "members": [{"member": "SiH2Cl2", "note": "2p3/2 of surface Si bonded to 3 N, and to Cl of the species; its sort is unchecked against measurements", "r²SCAN": 1.07, "HSE06": 1.15, "PBEsol": 1.01}, {"member": "SiCl4", "note": "2p3/2 of surface Si bonded to 3 N, and to Cl of the species; its sort is unchecked against measurements", "r²SCAN": 0.9, "HSE06": 0.98, "PBEsol": 0.85}], "agreement": {"margin": 0.1, "all methods": {"on_each_member's_sign": {"agree": 2, "disagree": 0}, "on_each_pair's_order": {"agree": 1, "disagree": 0}}, "HSE06 against r²SCAN": {"on_each_member's_sign": {"agree": 2, "disagree": 0}, "on_each_pair's_order": {"agree": 1, "disagree": 0}, "mean_difference": 0.08, "mean_absolute_difference_as_percent_of_the_mean_size": 8.1, "mean_absolute_difference_in_changes_between_members_as_percent_of_their_mean_size": 0.0}, "PBEsol against r²SCAN": {"on_each_member's_sign": {"agree": 2, "disagree": 0}, "on_each_pair's_order": {"agree": 1, "disagree": 0}, "mean_difference": -0.055, "mean_absolute_difference_as_percent_of_the_mean_size": 5.6, "mean_absolute_difference_in_changes_between_members_as_percent_of_their_mean_size": 5.9}}}]}